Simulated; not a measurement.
{"formula": "Li2Cr(AsO4)(CO3)", "space_group": "P2_1/m", "property": "relaxed structure and formation energy", "method": {"name": "r²SCAN+U (U = 1 eV on Cr)", "program": "dft", "known_error": "On oxides and halides with a U in our tests, it missed measured formation enthalpies by 0.03 eV per atom and volumes by 1% on average. Its competing phases and elements may have used any of our builds. Put on one zero, their energies agreed within 0.13 meV per atom in nine of ten, but about one magnetic run in fifty ended in another state."}, "notes": ["A learned potential took the relaxation's first steps, and DFT finished it. No distortion of lower symmetry was looked for, except any that an order of spins or orbitals brings, so the crystal may be unstable against one.", "The hull is built from a list of measured and predicted phases of these elements, in the same method. Most of those were relaxed by a learned potential and then loosely by DFT, which in a few left the potential's cell as it was.", "The energies of the metals with a U, and of O₂, F₂ and Cl₂, each have a shift that is fitted to measured formation enthalpies.", "A label such as O1 counts that element's sites, in the structure's order.", "Its gap is called direct or indirect in the zone of the magnetic cell, which is twice as large as the crystal's primitive cell and folds its bands.", "In our tests on oxides, the gap in r²SCAN with a U missed measured ones by 0.5 eV on average, and was about as often too wide as too narrow.", "r²SCAN+U can choose the wrong magnetic order, or give one to a crystal that really has none."], "values": {"formation_energy_eV_per_atom": -1.942, "energy_above_hull_meV_per_atom": 43, "band_gap_eV": 3.38, "gap_is_direct": true, "least_direct_gap_eV": 3.38, "density_g_per_cm3": 3.2, "volume_Å3_per_atom": 11.45, "magnetic_order": "antiferromagnetic", "kind_of_order_is_decided_in_this_method": true, "net_moment_μB_per_formula_unit": 0.0, "dimensions_of_bonding": 3, "is_polar": false, "nearest_neighbours_Å": {"C–O": 1.25, "As–O": 1.67, "Cr–O": 1.95, "Li–O": 2.0}, "neighbours": {"Li": "6 O (5 at 2.00 to 2.26 and 1 at 2.75 Å) [1 more O at 3.25 Å]", "Cr": "6 O at 1.95 to 2.03 Å [CrO₆ octahedron, angles 65 to 112°]", "C": "3 O (1 at 1.25 and 2 at 1.31 Å)", "As": "4 O (2 at 1.67 and 2 at 1.69 Å) [AsO₄ tetrahedron, angles 103 to 112°]", "O1": "1 As at 1.69 Å, 1 Cr at 1.97 Å (As–O–Cr 131°) and 2 Li at 2.21 Å", "O2 and O5": "1 C at 1.31 Å, 1 Cr at 2.00 to 2.03 Å and 2 Li at 2.25 to 2.26 Å", "O3": "1 As at 1.69 Å, 1 Cr at 1.99 Å (As–O–Cr 122°) and 2 Li at 2.75 Å", "O4": "1 C at 1.25 Å and 2 Li at 2.00 Å", "O6": "1 As at 1.67 Å, 1 Cr at 1.95 Å and 1 Li at 2.09 Å"}, "shortest_distances_of_other_pairs_Å": {"Li–Cr": 2.78, "Li–C": 2.81, "Li–Li": 3.15}, "lowest_mixture_of_other_formulas": [{"formula": "LiCr(CO3)2", "space_group": "R-3", "share_of_atoms": 0.417, "formation_energy_eV_per_atom": -1.935, "structure_is_from": "the Materials Project"}, {"formula": "Li3AsO4", "space_group": "Pmn2_1", "share_of_atoms": 0.333, "formation_energy_eV_per_atom": -2.161, "structure_is_from": "the Materials Project"}, {"formula": "CrAsO4", "space_group": "Pbcn", "share_of_atoms": 0.25, "formation_energy_eV_per_atom": -1.836, "structure_is_from": "our own calculations"}], "energy_above_that_mixture_meV_per_atom": 43}, "structure": {"cell": {"a": 5.036, "b": 6.48, "c": 8.442, "beta": 93.65}, "sites": [["Li", "4f", 0.2168, 0.0069, 0.2842], ["Cr", "2e", 0.7933, 0.25, 0.1669], ["C", "2e", 0.7239, 0.25, 0.4478], ["As", "2e", 0.2805, 0.25, 0.9183], ["O", "2e", 0.1613, 0.25, 0.1014], ["O", "2e", 0.5276, 0.25, 0.3384], ["O", "2e", 0.6164, 0.25, 0.9492], ["O", "2e", 0.6913, 0.25, 0.5934], ["O", "2e", 0.9577, 0.25, 0.3893], ["O", "4f", 0.171, 0.0477, 0.8098]], "relaxed_in": "r²SCAN+U (U = 1 eV on Cr)", "before_relaxation": {"source": "a calculated one from the Materials Project", "space_group": "P2_1/m", "cell": {"a": 5.144, "b": 6.586, "c": 8.627, "beta": 93.94}, "sites": [["Li", "4f", 0.2146, 0.0073, 0.2864], ["Cr", "2e", 0.7926, 0.25, 0.1651], ["C", "2e", 0.7275, 0.25, 0.4454], ["As", "2e", 0.2786, 0.25, 0.92], ["O", "2e", 0.1614, 0.25, 0.1028], ["O", "2e", 0.5314, 0.25, 0.3378], ["O", "2e", 0.6139, 0.25, 0.9497], ["O", "2e", 0.6984, 0.25, 0.5895], ["O", "2e", 0.9581, 0.25, 0.3868], ["O", "4f", 0.1687, 0.0479, 0.8105]]}}, "notes_on_the_results": {"notes": ["Through its 6 O, Li shares faces with 1 Li and 1 Cr, an edge with 1 Li, and corners with 2 Cr, 3 C and 3 As. Through its 6 O, Cr shares faces with 2 Li, an edge with 1 C, and corners with 4 Li and 4 As. Through its 3 O, C shares an edge with 1 Cr, and corners with 6 Li. Through its 4 O, As shares corners with 6 Li and 4 Cr.", "The formation energy is relative to bcc Li, Cr's fitted energy, graphite, black As (not its usual form) and O₂'s fitted energy.", "No other structure of this formula was found to lie lower.", "In rougher runs, whose k-points may differ, another magnetic order lies level with the one that is given, and has a gap in r²SCAN+U that is about 0.3 eV wider.", "Occupations of the d shells' natural orbitals, out of 1 for each spin, with U = 1 eV on Cr: Cr, majority 0.98 × 3, 0.31, 0.29 and minority 0.24, 0.23, 0.09, 0.08, 0.06."]}, "run_times": {"relaxation_and_ground_state": ["The learned potential PET-OMat, first guess at the structure, which DFT may not use (24 atoms): 10 s on 4 vCPUs (Intel Xeon).", "r²SCAN+U single point, 4 runs (24 atoms, 36 k-points): from 15 s (light settings) to 31 s (spin-polarised, light settings) on 4 vCPUs (Intel Xeon), summing to 99 s.", "r²SCAN+U single point, 14 runs (spin-polarised): from 8 s (24 atoms, 40 k-points, light settings) to 73 s (48 atoms, 72 k-points) on 16 vCPUs (Intel Xeon), summing to 4.7 min.", "r²SCAN+U relaxation (24 atoms, 36 k-points, spin-polarised, 8 steps): 34 s on 16 vCPUs (Intel Xeon).", "r²SCAN+U single point with band energies, 2 runs (48 atoms, 72 k-points, spin-polarised): 56 s (bands at 13 k-points) and 84 s (bands at 62 k-points) on 16 vCPUs (Intel Xeon).", "Together these used 2.1 vCPU-hours."]}}